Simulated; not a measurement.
{"formula": "Ce2Ni3CuSi4", "space_group": "P-4m2", "property": "electric field gradients and quadrupole couplings", "method": {"name": "r²SCAN", "program": "our DFT code", "known_error": "In our tests on 74 crystals, none a known magnet or with a U, 83 quadrupole couplings lay typically 10% from the measured ones, but small ones can be far off, and in four salts with nearly degenerate d orbitals Fe's Mössbauer splittings were mostly 1.6 to 3 times too large."}, "notes": ["The gradients are for atoms at rest. Vzz is the tensor's principal value of largest size. A coupling is the size of eQVzz/h, for the isotope's tabulated quadrupole moment Q (Stone, IAEA, INDC(NDS)-0833, 2021). A site's number counts its element's sites in the structure's order.", "Spin–orbit coupling is left out, which can move the gradients at and beside Ce. In our tests it moved some heavy elements' by next to nothing, and Bi's in Bi₂Se₃ by over half.", "The gradients are those of the magnetic state, whose order, uneven filling of the orbitals or slight distortion can give a site a gradient or an asymmetry that the structure's symmetry forbids. Where it makes a site's atoms differ, the largest is given. An NQR line leaves out the hyperfine field of that order, which would split it.", "The remaining notes are on the crystal's structure and ground state.", "r²SCAN leaves the 4f electron of trivalent Ce at the Fermi level, which can make an insulator a metal. A partly filled 4f shell has several states in r²SCAN, and a calculation can end in one that is up to 0.1 eV per atom above the lowest."], "caution": "Some of these results are doubtful; see the notes after them.", "values": {"sites": {"Ce": {"Vzz_1e21_V_per_m2": null}, "Ni1": {"Vzz_1e21_V_per_m2": -1.21, "asymmetry": 0.1, "isotope": "61Ni", "quadrupole_coupling_size_MHz": 4.74, "highest_NQR_line_MHz": 2.38}, "Ni2": {"Vzz_1e21_V_per_m2": -0.64, "asymmetry": 0.12, "isotope": "61Ni", "quadrupole_coupling_size_MHz": 2.51, "highest_NQR_line_MHz": 1.26}, "Cu": {"Vzz_1e21_V_per_m2": -0.87, "asymmetry": 0.08, "Vzz_axis": "along c", "isotope": "63Cu", "quadrupole_coupling_size_MHz": 4.61, "highest_NQR_line_MHz": 2.31}, "Si1": {"Vzz_1e21_V_per_m2": -3.77, "asymmetry": 0.0}, "Si2": {"Vzz_1e21_V_per_m2": -3.84, "asymmetry": 0.0}, "Si3": {"Vzz_1e21_V_per_m2": -0.7, "asymmetry": 0.32}}}, "structure": {"cell": {"a": 4.03, "c": 9.502}, "sites": [["Ce", "2g", 0, 0.5, 0.2518], ["Ni", "1a", 0, 0, 0], ["Ni", "2g", 0, 0.5, 0.6214], ["Cu", "1b", 0.5, 0.5, 0], ["Si", "1c", 0.5, 0.5, 0.5], ["Si", "1d", 0, 0, 0.5], ["Si", "2g", 0, 0.5, 0.8679]], "relaxed_in": "r²SCAN", "starting_structure": "a calculated one from the Alexandria database"}, "ground_state": {"method": "r²SCAN", "program": "our DFT code", "energy_above_hull_meV_per_atom": 3, "magnetic_order": "antiferromagnetic"}, "repeats": [{"of": "a calculation of field gradients", "report": ["Where the record gives no value, any figure that this repeat has for it isn't a value either.", "Electric field gradients at Cu, by VASP in r²SCAN, for the crystal at rest. Vzz is the tensor's principal value of largest size, in 10²¹ V/m², and η its asymmetry. C_Q is the size of eQVzz/h, for ⁶³Cu, which has spin 3/2 and Q = −220 mb. Every atom is held where it was in our DFT code's calculation of the field gradients.", "Cu: Vzz = −1.02 along c and η = 0.01, so ⁶³Cu has C_Q = 5.45 MHz and its NQR line at 2.73 MHz.", "Vzz at other sites: Ce +6.66, Ni1 −1.87, Ni2 −0.63, Si1 −3.81, Si2 −3.88, Si3 −0.68. Vzz at Ce is unsure, since the f shell may be partly filled, and this calculation can't be relied on for which of its orbitals are filled.", "Spin–orbit coupling is left out, which can move the gradients at and beside Ce.", "By VASP in r²SCAN the crystal is a metal, with moments of up to 0.00 μB, so these values are of another state than our DFT code's in r²SCAN.", "In our tests in r²SCAN, gradients of over 10²¹ V/m² differed between the two codes by 2.5% in the median, and by 14% or more at one site in ten.", "The number of sites follows from the structure, which the repeat holds, so it isn't checked."]}], "notes_on_the_results": {"notes": ["In 10²¹ V/m², Vzz comes out as +5.92 (asymmetry 0.07) at Ce. That isn't given as a value, since the f shell may be partly filled, and this calculation can't be relied on for which of its orbitals are filled.", "By Löwdin's projections, Cu's d orbitals hold 9.65 electrons, and dxy + dx²−y² − (dxz + dyz)/2 − dz² is +0.02, with z along the axis of Vzz. These counts move charge from anions to cations, so they compare only between sites with like neighbours, and to about 0.03 electron. A positive imbalance makes Vzz more positive, but uneven p orbitals, which aren't counted, often outweigh it.", "The gradient at Ni1 and Ni2 is less sure than the known error says. In our repeats of gradients over 0.3 × 10²¹ V/m² that passed our other checks, our DFT code's and VASP's sizes differed by over a quarter at 17 of 48 sites of Ni and 12 of 44 of Ir, against 4% of all others.", "At Ni1, Ni2, Si1, Si2 and Si3, a coarser mesh of k-points may change the gradient by up to a quarter, or by 0.04 × 10²¹ V/m² where it is small.", "The remaining notes are on the crystal's structure and ground state.", "Only some starts reach its moments, and DFT often gives such a metal moments that the real one lacks, so this one's may not be real."]}, "run_times": {"this_property": ["Our DFT code, r²SCAN single point with electric field gradients, 2 runs (20 atoms, spin-polarised): 3.0 min (294 k-points) and 7.9 min (630 k-points) on 16 vCPUs (AMD EPYC).", "Our DFT code, r²SCAN single point (20 atoms, 288 k-points, spin-polarised): 3.0 min on 16 vCPUs (AMD EPYC).", "Together these used 3.7 vCPU-hours."]}}